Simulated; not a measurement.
{"formula": "Nb2V3As2", "space_group": "C2/m", "property": "electric field gradients and quadrupole couplings", "method": {"name": "r²SCAN", "program": "dft", "known_error": "In our tests on 74 crystals, none a known magnet or with a U, 83 quadrupole couplings lay typically 10% from the measured ones, but small ones can be far off, and in four salts with nearly degenerate d orbitals Fe's Mössbauer splittings were mostly 1.6 to 3 times too large."}, "notes": ["The gradients are for atoms at rest. Vzz is the tensor's principal value of largest size. A coupling is the size of eQVzz/h, for the isotope's tabulated quadrupole moment Q (Stone, IAEA, INDC(NDS)-0833, 2021). A site's number counts its element's sites in the structure's order.", "The gradients are those of the magnetic state, whose order, uneven filling of the orbitals or slight distortion can give a site a gradient or an asymmetry that the structure's symmetry forbids. Where it makes a site's atoms differ, the largest is given. An NQR line leaves out the hyperfine field of that order, which would split it."], "caution": "Some of these results are doubtful; see the notes after them.", "values": {"sites": {"Nb": {"Vzz_1e21_V_per_m2": 7.17, "asymmetry": 0.76, "isotope": "93Nb", "quadrupole_coupling_size_MHz": 55.4, "highest_NQR_line_MHz": 8.8}, "V1": {"Vzz_1e21_V_per_m2": -6.82, "asymmetry": 0.17, "isotope": "51V", "quadrupole_coupling_size_MHz": 8.58, "highest_NQR_line_MHz": 1.83}, "V2": {"Vzz_1e21_V_per_m2": -3.11, "asymmetry": 0.08, "isotope": "51V", "quadrupole_coupling_size_MHz": 3.92, "highest_NQR_line_MHz": 0.839}, "As": {"Vzz_1e21_V_per_m2": 4.92, "asymmetry": 0.25, "Vzz_axis": "at 83° to its shortest bond (to V)", "isotope": "75As", "quadrupole_coupling_size_MHz": 37.0, "highest_NQR_line_MHz": 18.7}}}, "structure": {"cell": {"a": 9.66, "b": 3.409, "c": 6.908, "beta": 110.43}, "sites": [["Nb", "4i", 0.396, 0, 0.244], ["V", "2a", 0, 0, 0], ["V", "4i", 0.131, 0, 0.4408], ["As", "4i", 0.326, 0, 0.7959]], "relaxed_in": "r²SCAN", "starting_structure": "a calculated one from the Alexandria database"}, "ground_state": {"method": "r²SCAN", "program": "dft", "energy_above_hull_meV_per_atom": 85, "magnetic_order": "ferromagnetic", "kind_of_order_is_decided_in_this_method": false}, "notes_on_the_results": {"notes": ["By Löwdin's projections, As's p orbital along the axis of Vzz holds 1.26 electrons, and the two across it 1.27 each on average. These counts move charge from anions to cations, so they compare only between sites with like neighbours, and to about 0.03 electron. In our tests an imbalance of under 0.2 electron followed the gradient poorly.", "At Nb, V1 and V2, a coarser mesh of k-points may change the gradient by up to a quarter, or by 0.04 × 10²¹ V/m² where it is small.", "The remaining notes are on the crystal's structure and ground state.", "The magnetic order is undecided, since the lowest states are too close to rank with confidence. DFT often gives a metal weak moments that the real one lacks, so this one's may not be real."]}, "run_times": {"this_property": ["r²SCAN single point with electric field gradients, 2 runs (7 atoms, spin-polarised): 79 s (1,920 k-points) and 2.9 min (3,840 k-points) on 16 vCPUs (AMD EPYC).", "r²SCAN single point (7 atoms, 900 k-points, spin-polarised): 46 s on 16 vCPUs (AMD EPYC).", "Together these used 79 vCPU-minutes."]}}